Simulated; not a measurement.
{"formula": "V5Fe4Ru", "space_group": "P4/mmm", "property": "Mössbauer parameters", "of": {"nucleus": "99Ru"}, "method": {"name": "r²SCAN", "program": "dft", "known_error": "In our tests its isomer shifts missed 11 measured ones by 0.06 mm/s on average, of a range of 1.9."}, "notes": ["The parameters are for atoms at rest. Velocities are for the γ ray of 89.4 keV. The coupling is eQVzz, for the excited level's tabulated quadrupole moment Q of +231 mb (Stone, IAEA, INDC(NDS)-0833, 2021).", "The hyperfine field rests on the calculated magnetic order, leaves out its orbital and dipolar parts, which can be as large, and isn't given as a value. In our tests on two oxides, with parallel spins, it was 0.9 and 2.9 times the measured one.", "The isomer shift is against Ru metal, from the density at the nucleus by a straight line that is fitted to the measured shifts of 11 sites. Four of those are complex ions, which we calculated in salts of our own choice. We haven't compared this nucleus's calculated couplings with measured ones.", "The gradients are those of the magnetic state, whose order, uneven filling of the orbitals or slight distortion can give a site a gradient or an asymmetry that the structure's symmetry forbids.", "The remaining notes are on the crystal's structure and ground state.", "r²SCAN puts the magnetic metals Cr, Fe and Co too low in energy beside many of their compounds, so one that has been made can seem unstable, most of all where that element is among its competing phases.", "r²SCAN can give a metal moments that are too large, or that the real one lacks, and can choose the wrong order."], "values": {"sites": {"Ru": {"isomer_shift_mm_per_s": 0.14, "quadrupole_coupling_mm_per_s": 0.12, "Vzz_1e21_V_per_m2": 1.51, "asymmetry": 0, "Vzz_axis": "along c", "contact_hyperfine_field_T": null}}}, "structure": {"cell": {"a": 2.941, "c": 14.732}, "sites": [["V", "1a", 0, 0, 0], ["V", "2g", 0, 0, 0.1987], ["V", "2g", 0, 0, 0.3956], ["Fe", "2h", 0.5, 0.5, 0.0997], ["Fe", "2h", 0.5, 0.5, 0.299], ["Ru", "1d", 0.5, 0.5, 0.5]], "relaxed_in": "r²SCAN", "starting_structure": "a calculated one from the Alexandria database"}, "ground_state": {"method": "r²SCAN", "program": "dft", "energy_above_hull_meV_per_atom": 104, "magnetic_order": "ferrimagnetic"}, "notes_on_the_results": {"notes": ["At Ru the calculation gives a contact hyperfine field of +4.9 T, counted as positive along the crystal's net spin moment.", "By Löwdin's projections, Ru's d orbitals hold 7.36 electrons, and dxy + dx²−y² − (dxz + dyz)/2 − dz² is +0.01, with z along the axis of Vzz. These counts move charge from anions to cations, so they compare only between sites with like neighbours, and to about 0.03 electron. A positive imbalance makes Vzz more positive, but uneven p orbitals, which aren't counted, often outweigh it."]}, "run_times": {"this_property": ["r²SCAN single point with electric field gradients, 2 runs (10 atoms, spin-polarised): 88 s (1,350 k-points) and 3.5 min (3,136 k-points) on 16 vCPUs (Intel Xeon).", "r²SCAN single point (10 atoms, 676 k-points, spin-polarised): 3.2 min on 4 vCPUs (Intel Xeon).", "Together these used 93 vCPU-minutes."]}}